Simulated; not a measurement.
{"what": "The least recoil energy that knocks N off a surface, as in sputtering and in the ion step of plasma atomic layer etching", "surface": "GaN(0001), with OH on three in four of the top Ga atoms and H₂O on the rest", "kick": "It's given to the N atom, along the outward normal.", "series": "Other records change the material, its ending, the modifier, its coverage, the kicked atoms or the angle.", "method": "Born–Oppenheimer molecular dynamics in plane-wave PAW DFT, with r²SCAN in VASP, a cutoff of 400 eV and no dipole correction. It has Γ alone, Gaussian smearing of 0.08 eV, whose free energy it follows, and the PAW files Ga_d, H, N and O.", "search": "The kicked atoms are given one common velocity, and the rest start still, at 0 K. Velocity Verlet moves them on VASP's forces, with no thermostat and a time step that keeps each move under about 0.1 Å. As bonds stretch, the electrons are solved again from spin-polarised starts, and a lower state is taken. A trial near the threshold then goes back to about where that state became the lower. The energy that it still gains is added to the outward motion of the kicked atoms and their ligands. A trial ends once the leading atom has turned back, or has come clear, with whatever it carries, by 2.5 Å more than the covalent radii's sum and at least 4 Å, or by 0.8 Å less once it's over the whole slab and pulled by under 0.2 eV/Å. One that does neither in 1.6 ps or 700 steps, or that nears the slab's next image, counts as not leaving. One that is clear counts as leaving if it has energy to spare. That is its kinetic energy along the normal, less the binding that remains and the numerical drift of the total energy, of which a hot molecule, or one with atoms that weren't kicked, is charged only its rise's share. The binding comes from the slab and the fragment calculated apart, each neutral and as it stands. Kicks are tried until one that takes it off and one that doesn't lie within 6%. That assumes that a stronger kick never does less, which can fail where the atom runs into others or can take them with it. Where that seemed likely, a weaker kick was tried too.", "limits": "This is one site and one direction, and counts only the first flight. What leaves is taken to be neutral, and the electrons stay in their lowest state that was found. Their total spin is free to change, which a real flight may be too quick for, and would then cost more. There are no vibrations, which would spread the threshold, and no spin–orbit coupling, which would lower it for a heavy open-shell atom. It isn't the ion energy at which sputtering begins, since an ion passes on only part of its energy, and that has to be turned outwards.", "check_against_measurements": "Three thresholds in r²SCAN were checked against electron-beam damage. A threshold's largest part is the energy to free an atom, which was checked by 24 elements' cohesive energies, without zero-point or spin–orbit terms. In r²SCAN those are a mean of 0.36 eV (6%) off, and the differences between elements 0.51 eV (25%), of which 94% have the right sign. The three thresholds meet the marks that were set beforehand, and those differences miss theirs, of 20%. Neither check has a surface of this sort, so it's unchecked.", "slab": "Ga₄₈H₂₄N₄₈O₁₂, over 105 Å². The slab was cut from the bulk crystal, with 4 bilayers, and H on three in four of the back's N atoms, which fills its bands. The lowest 2 bilayers and those H are held. The top's arrangement is the lowest in DFT of several that annealing with the learned potential PET-MAD-S proposed. The slab is undoped, so the field of the crystal's spontaneous polarisation isn't screened by carriers. A search found a rearranged form of the unmodified surface that r²SCAN+rVV10 puts 0.26 eV a cell lower, which wasn't used. Its lattice is r²SCAN+rVV10's, from our DFT code. Its free atoms were relaxed in r²SCAN in VASP, to a largest force of 0.02 eV/Å.", "threshold_in_r²SCAN": {"eV": 11.6, "between_eV": [11.33, 11.95], "found": "as the middle of those two kicks, to within 2.7%", "the_N_leaves_just_above_it_as": "N", "ratio_to_the_frozen_removal_energy": 1.3}, "the_kicked_atoms": {"about": "In r²SCAN, before the kick. Bonds are judged by distance, up to 1.25 times the covalent radii's sum, but none is counted between a compound's cations, and only one for an H on a non-metal. Bader's charges scatter by about 0.1 e between like atoms.", "kicked_mass_Da": 14.0, "depth_of_the_N_under_the_highest_atom_Å": 2.95, "bonds_to_the_rest_Å": {"N–Ga": [1.94, 1.95, 1.95, 1.99]}, "Bader_charges_e": {"the_kicked_N": -1.59, "mean_of_the_atoms_that_hold_it": {"Ga": 1.66}}, "the_slab's_gap_on_these_k_points_eV": 2.68}, "frozen_removal_energy": {"about": "The energy to take the kicked atoms far away with every atom frozen, theirs and the slab's, as single points on the r²SCAN structure. The slab and the free atoms are each neutral, and each the lowest that a few starting spins led to. The other methods start from r²SCAN's electronic states, and only rVV10 has long-range dispersion. Nothing relaxes, so it's more than a desorption energy.", "eV": {"r²SCAN": 8.96, "r²SCAN+rVV10": 9.08, "PBEsol": 9.21, "RPBE": 8.16, "HSE06": 9.08}, "the_methods": "agree that it costs energy", "spread_eV": 1.05, "spread_%_of_r²SCAN's": 11.8, "moments_in_r²SCAN_μB": {"free N": 3, "the slab that is left": 0.98}}, "trials_in_r²SCAN": [{"kick_eV": 11.33, "outcome": "the N turned back", "after_fs": 111, "steps_calculated": 88, "highest_rise_Å": 3.28, "gained_by_changes_of_spin_state_eV": 0.24, "drift_of_the_total_energy_%_of_the_kick": 1.9}, {"kick_eV": 11.95, "outcome": "N leaves", "after_fs": 124, "steps_calculated": 101, "highest_rise_Å": 5.54, "kinetic_energy_along_the_normal_eV": 0.61, "binding_that_remains_eV": 0.03, "spare_eV": 0.3, "gained_by_changes_of_spin_state_eV": 0.28, "drift_of_the_total_energy_%_of_the_kick": 2.4}, {"kick_eV": 12.84, "outcome": "N leaves", "after_fs": 70, "steps_calculated": 62, "highest_rise_Å": 4.78, "kinetic_energy_along_the_normal_eV": 1.75, "binding_that_remains_eV": 0.06, "spare_eV": 1.58, "gained_by_changes_of_spin_state_eV": 0.04, "drift_of_the_total_energy_%_of_the_kick": 0.9}], "least_energy_of_a_particle_that_could_give_the_kick": {"about": "By the kinematics of one elastic head-on collision, from the r²SCAN threshold. They hold only for one direct hit from behind the atom, as by an electron that has crossed a thin foil, and aren't thresholds for a plasma's ions.", "an_ion_eV": {"He": 16.8, "Ne": 12.0, "Ar": 15.1, "Kr": 23.7, "Xe": 33.4}, "an_electron_keV": 69.6}, "tests_of_the_method": {"The frozen removal energy in r²SCAN on a shifted 2×2 mesh": {"eV": 9.26, "difference_eV": 0.3, "difference_%": 3.4}}, "structure": {"about": "In Å, with atoms counted from 0.", "cell": [[11.006, 0.0, 0.0], [-5.503, 9.531, 0.0], [0.0, 0.0, 25.7]], "symbols": ["N", "N", "N", "N", "N", "N", "N", "N", "N", "N", "N", "N", "Ga", "Ga", "Ga", "Ga", "Ga", "Ga", "Ga", "Ga", "Ga", "Ga", "Ga", "Ga", "N", "N", "N", "N", "N", "N", "N", "N", "N", "N", "N", "N", "Ga", "Ga", "Ga", "Ga", "Ga", "Ga", "Ga", "Ga", "Ga", "Ga", "Ga", "Ga", "N", "N", "N", "N", "N", "N", "N", "N", "N", "N", "N", "N", "Ga", "Ga", "Ga", "Ga", "Ga", "Ga", "Ga", "Ga", "Ga", "Ga", "Ga", "Ga", "N", "N", "N", "N", "N", "N", "N", "N", "N", "N", "N", "N", "Ga", "Ga", "Ga", "Ga", "Ga", "Ga", "Ga", "Ga", "Ga", "Ga", "Ga", "Ga", "H", "H", "H", "H", "H", "H", "H", "H", "H", "O", "H", "H", "O", "H", "O", "H", "O", "H", "O", "H", "O", "H", "H", "O", "H", "O", "H", "H", "O", "H", "O", "H", "O", "H", "O", "H"], "positions": [[-0.917, 4.766, 2.954], [-0.921, 7.942, 3.021], [-3.667, 9.528, 3.02], [1.836, 3.18, 3.021], [1.836, 6.351, 3.021], [4.586, 1.588, 2.954], [4.582, 4.765, 3.021], [4.586, 7.942, 2.954], [7.339, 0.003, 3.021], [7.339, 3.174, 3.02], [-3.667, 6.357, 3.02], [10.085, 1.588, 3.021], [-1.795, 6.286, 3.604], [3.708, 0.068, 3.604], [0.917, 1.588, 3.64], [0.839, 4.766, 3.604], [0.917, 7.942, 3.64], [3.708, 3.109, 3.604], [3.708, 6.422, 3.604], [3.708, 9.463, 3.604], [6.341, 1.589, 3.604], [6.42, 4.765, 3.64], [6.342, 7.943, 3.604], [-1.795, 3.245, 3.604], [-1.834, 6.354, 5.56], [3.668, 0.0, 5.56], [0.917, 1.588, 5.56], [0.917, 4.766, 5.56], [0.917, 7.943, 5.56], [3.668, 3.177, 5.56], [3.668, 6.354, 5.56], [9.171, 0.0, 5.56], [6.42, 1.588, 5.56], [6.42, 4.766, 5.56], [-4.586, 7.943, 5.56], [-1.834, 3.177, 5.56], [-0.917, 4.766, 6.198], [-0.917, 7.943, 6.198], [1.834, 0.0, 6.198], [1.834, 3.177, 6.198], [1.834, 6.354, 6.198], [4.586, 1.588, 6.198], [4.586, 4.766, 6.198], [4.586, 7.943, 6.198], [7.337, 0.0, 6.198], [7.337, 3.177, 6.198], [-3.668, 6.354, 6.198], [-0.917, 1.588, 6.198], [-0.916, 4.773, 8.153], [-0.912, 7.943, 8.156], [-3.667, 9.529, 8.143], [1.836, 3.174, 8.155], [1.83, 6.357, 8.153], [4.589, 1.591, 8.163], [4.587, 4.769, 8.153], [4.586, 7.953, 8.148], [1.826, 9.528, 8.16], [7.335, 3.167, 8.155], [7.339, 6.345, 8.145], [-0.913, 1.6, 8.144], [-1.836, 6.358, 8.818], [-1.835, 9.529, 8.807], [0.917, 1.58, 8.797], [0.914, 4.766, 8.802], [0.915, 7.94, 8.829], [3.672, 3.178, 8.798], [3.666, 6.365, 8.785], [9.169, 0.016, 8.791], [6.419, 1.584, 8.834], [6.427, 4.759, 8.799], [-4.58, 7.936, 8.789], [-1.833, 3.187, 8.808], [-1.847, 6.362, 10.775], [-1.842, 9.531, 10.754], [0.93, 1.568, 10.741], [0.923, 4.755, 10.762], [0.921, 7.924, 10.793], [3.676, 3.197, 10.777], [3.676, 6.388, 10.741], [9.181, 0.044, 10.737], [6.413, 1.571, 10.818], [6.423, 4.74, 10.744], [6.426, 7.92, 10.734], [-1.831, 3.204, 10.754], [-0.917, 4.781, 11.431], [-0.928, 7.948, 11.429], [-3.668, 9.51, 11.406], [1.831, 3.164, 11.329], [1.849, 6.338, 11.423], [4.566, 1.58, 11.423], [4.6, 4.792, 11.316], [4.598, 7.982, 11.303], [1.857, 9.511, 11.43], [7.353, 3.167, 11.429], [7.326, 6.339, 11.417], [-0.9, 1.628, 11.401], [-0.904, 7.942, 2.001], [1.828, 0.011, 2.0], [1.827, 3.166, 2.001], [1.828, 6.365, 2.001], [4.599, 4.765, 2.001], [1.828, 9.52, 2.001], [7.331, 3.188, 2.0], [7.33, 6.343, 2.0], [-0.904, 1.588, 2.001], [-0.744, 5.106, 13.242], [7.446, 5.437, 13.583], [-1.08, 4.371, 13.772], [-0.993, 8.171, 13.259], [-0.969, 7.298, 13.686], [-3.97, 9.368, 13.238], [-3.343, 8.727, 13.613], [1.91, 2.838, 13.253], [1.087, 2.34, 13.509], [2.187, 6.101, 13.232], [1.435, 5.648, 13.648], [4.229, 1.648, 13.252], [4.28, 0.747, 13.62], [2.759, 2.291, 13.43], [4.608, 5.084, 13.237], [3.733, 5.543, 13.461], [4.655, 8.252, 13.228], [5.519, 8.762, 13.426], [3.818, 8.764, 13.459], [2.236, 9.371, 13.242], [1.562, 8.856, 13.71], [7.592, 3.264, 13.261], [6.885, 2.823, 13.753], [6.981, 6.226, 13.247], [5.437, 5.643, 13.432], [-0.651, 1.843, 13.219], [9.507, 2.084, 13.629]], "held_atoms": [0, 1, 2, 3, 4, 5, 6, 7, 8, 9, 10, 11, 12, 13, 14, 15, 16, 17, 18, 19, 20, 21, 22, 23, 24, 25, 26, 27, 28, 29, 30, 31, 32, 33, 34, 35, 36, 37, 38, 39, 40, 41, 42, 43, 44, 45, 46, 47, 96, 97, 98, 99, 100, 101, 102, 103, 104], "kicked_atoms": [80], "direction_of_the_kick": [0, 0, 1], "moves_of_over_0.2_Å_by_the_end_of_the_trial_at_11.95_eV": {"N 80": [-0.57, -1.07, 5.54], "Ga 89": [0.02, -0.03, 0.37], "Ga 92": [-0.03, -0.05, 0.42], "Ga 93": [0.06, 0.07, 0.25], "O 105": [0.22, 0.17, -0.03], "H 106": [0.24, 0.1, -0.02], "H 107": [0.34, 0.21, 0.08], "O 108": [-0.26, -0.03, 0.01], "O 110": [0.1, -0.3, 0.02], "H 111": [0.17, -0.32, -0.12], "O 112": [-0.34, 0.22, 0.0], "H 113": [-0.3, 0.15, -0.03], "O 116": [-0.56, 0.1, 0.18], "H 117": [-0.59, 0.22, 0.38], "H 118": [-0.24, 0.16, 0.05], "H 122": [0.65, -0.11, -0.04], "H 123": [0.07, -0.32, 0.0], "O 124": [0.03, -0.49, 0.24], "H 125": [0.26, -0.78, 0.09], "O 126": [0.12, 0.02, 0.24], "H 127": [0.11, 0.38, 0.41], "O 128": [0.23, 0.12, 0.02], "H 131": [-0.16, 0.28, -0.14]}}, "run_times": ["r²SCAN relaxation in VASP (132 atoms): 876 s on 32 vCPUs (Intel Xeon).", "single point in VASP (r²SCAN), 6 runs (131 to 132 atoms): 73 to 780 s each on 32 vCPUs (AMD EPYC, Intel Xeon).", "single points of a free atom or molecule in VASP, in several spin states (r²SCAN) (1 atoms): 18 s on 16 vCPUs (AMD EPYC).", "a leg of a r²SCAN trajectory in VASP, 9 runs (132 atoms): 487 to 4,948 s each on 32 vCPUs (AMD EPYC, Intel Xeon).", "single points in VASP (r²SCAN, r²SCAN+rVV10, PBEsol, RPBE), 2 runs (131 to 132 atoms): 285 to 734 s each on 32 vCPUs (AMD EPYC, Intel Xeon).", "single points of a free atom or molecule in VASP, in several spin states (r²SCAN, r²SCAN+rVV10, PBEsol, RPBE) (1 atoms): 28 s on 16 vCPUs (AMD EPYC).", "r²SCAN single point in VASP, with Bader's charges by critic2 (132 atoms): 178 s on 32 vCPUs (AMD EPYC).", "single points in VASP (r²SCAN, HSE06), 2 runs (131 to 132 atoms): 794 to 1,292 s each on 32 vCPUs (AMD EPYC).", "single points of a free atom or molecule in VASP, in several spin states (r²SCAN, HSE06) (1 atoms): 52 s on 16 vCPUs (AMD EPYC)."]}